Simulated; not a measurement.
{"formula": "SnSe2", "space_group": "P-3m1", "property": "relaxed structure and ground state", "method": {"name": "SCAN", "program": "VASP 6.6.1", "in_general": "The crystal is relaxed with density functional theory in VASP, a plane-wave PAW code, using SCAN, a meta-GGA functional, with spin. DFT starts from a learned potential's guess (PET-MAD or PET-OMat) where that lies near the starting structure, and from the starting structure too where the guess goes far. A few collinear magnetic orders are tried wherever a moment survives, and the relaxation keeps the starting symmetry unless such an order lowers it. All this is at 0 K, for perfectly ordered crystals, without zero-point energy, spin–orbit coupling, a Hubbard U or long-range dispersion forces. VASP gives the energies, forces and stresses, and our own optimiser moves the atoms and the cell, with the stress corrected for the finite cutoff."}, "structure": {"cell": {"a": 3.836, "c": 6.432}, "sites": [["Sn", "1a", 0, 0, 0], ["Se", "2d", "1/3", "2/3", 0.2447]], "relaxed_in": "SCAN", "starting_structure": "a measured one from the Crystallography Open Database", "before_relaxation": {"space_group": "P-3m1", "cell": {"a": 3.811, "c": 6.136}, "sites": [["Sn", "1a", 0, 0, 0], ["Se", "2d", "1/3", "2/3", 0.249]]}}, "values": {"volume_Å3_per_atom": 27.32, "density_g_per_cm3": 5.61, "formation_energy_eV_per_atom": -0.347, "band_gap_eV": 0.92, "least_direct_gap_eV": 1.39, "magnetic_order": "none"}, "measured": ["Measured at an unlisted temperature: a = 3.811 Å and c = 6.136 Å (Liu and Chang, Journal of Alloys and Compounds, 1992; COD 1548807). The relaxed volume is 6.2% larger. In the measured cell, the relaxed fractional coordinates put every atom within 0.03 Å of its measured place."], "notes_on_the_results": {"notes": ["Relaxed SnSe₂: space group P-3m1, 3 atoms in the primitive cell, 27.32 Å³ per atom, 5.61 g/cm³", "Neighbours: Sn has 6 Se at 2.72 Å [SnSe₆ octahedron]. Se has 3 Sn at 2.72 Å. The shortest Sn–Sn distance is 3.84 Å.", "The strongest bonds, judged by their lengths, form layers, and the shortest contact between those is Se–Se at 3.96 Å.", "Formation energy: −0.347 eV per atom, from grey Sn (space group Fd-3m) and trigonal Se (space group P3_121).", "Magnetism: no moments survive from a start with parallel spins.", "Band gap (SCAN): 0.92 eV, indirect, from a point near k = (0.15, 0, 0.14) to a point near k = (0, 0.47, 0.36). The least direct gap is 1.39 eV, at a point near k = (0, 0.46, 0.3). Here k is in the reciprocal axes of the conventional cell."]}, "run_times": {"this_calculation": ["VASP, SCAN single point (3 atoms, 75 k-points, spin-polarised, light settings): 28 s on 4 vCPUs (Intel Xeon).", "The learned potential PET-OMat, finite-difference Hessian to precondition DFT's relaxation, 2 runs (3 atoms): 9 to 10 s each on 4 vCPUs (AMD EPYC).", "VASP, SCAN relaxation, 2 runs (3 atoms): 75 s (75 k-points, 3 steps) and 2.0 min (288 k-points, 4 steps) on 4 vCPUs (Intel Xeon).", "VASP, SCAN single point with band energies (3 atoms, 144 k-points, bands at 215 k-points): 2.8 min on 4 vCPUs (Intel Xeon).", "Together these used 27 vCPU-minutes."]}}